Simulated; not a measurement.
{"formula": "Ti6NiS2", "space_group": "P-62m", "property": "electric field gradients and quadrupole couplings", "method": {"name": "r²SCAN", "program": "our DFT code", "known_error": "In our tests on 74 crystals, 83 quadrupole couplings of various elements lay typically 10% from the measured ones, and within 25% four times in five, though small ones can be far off."}, "notes": ["The gradients are for atoms at rest. Vzz is the tensor's principal value of largest size. A coupling is the size of eQVzz/h, for the isotope's tabulated quadrupole moment Q (Stone, IAEA, INDC(NDS)-0833, 2021). A site's number counts its element's sites in the structure's order.", "The gradient at Ni is less sure than the known error says. In our repeats of gradients over 0.3 × 10²¹ V/m² that passed our other checks, our DFT code's and VASP's sizes differed by over a quarter at 17 of 48 sites of Ni and 12 of 44 of Ir, against 4% of all others."], "caution": "Some of these results are doubtful; see the notes after them.", "values": {"sites": {"Ti1": {"Vzz_1e21_V_per_m2": -6.2, "asymmetry": 0.39, "Vzz_axis": "at right angles to c (towards a neighbouring Ni)", "isotope": "49Ti", "quadrupole_coupling_size_MHz": 37.1, "highest_NQR_line_MHz": 7.82}, "Ti2": {"Vzz_1e21_V_per_m2": -2.98, "asymmetry": 0.98, "isotope": "49Ti", "quadrupole_coupling_size_MHz": 17.8, "highest_NQR_line_MHz": 3.43}, "Ni": {"Vzz_1e21_V_per_m2": 3.59, "asymmetry": 0.0, "isotope": "61Ni", "quadrupole_coupling_size_MHz": 14.0, "highest_NQR_line_MHz": 7.02}, "S": {"Vzz_1e21_V_per_m2": -1.35, "asymmetry": 0.0, "isotope": "33S", "quadrupole_coupling_size_MHz": 2.26, "highest_NQR_line_MHz": 1.13}}}, "structure": {"cell": {"a": 6.687, "c": 3.359}, "sites": [["Ti", "3f", 0.4178, 0, 0], ["Ti", "3g", 0.7456, 0, 0.5], ["Ni", "1a", 0, 0, 0], ["S", "2d", "1/3", "2/3", 0.5]], "relaxed_in": "r²SCAN", "starting_structure": "a calculated one from the Open Quantum Materials Database"}, "ground_state": {"method": "r²SCAN", "program": "our DFT code", "energy_above_hull_meV_per_atom": 33, "magnetic_order": "none"}, "notes_on_the_results": {"notes": ["At Ni and S, a coarser mesh of k-points may change the gradient by up to a quarter, or by 0.04 × 10²¹ V/m² where it is small.", "Where the asymmetry is near 1, Vzz's sign and axis say little."]}, "run_times": {"this_property": ["Our DFT code, r²SCAN single point with electric field gradients (9 atoms, 3,456 k-points): 26 s on 16 vCPUs (AMD EPYC).", "Our DFT code, r²SCAN single point with electric field gradients (9 atoms, 1,900 k-points): 66 s on 4 vCPUs (Intel Xeon).", "Together these used 11 vCPU-minutes."]}}